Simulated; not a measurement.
{"formula": "CaRu2Ga2C", "space_group": "P4/mmm", "property": "electric field gradients and quadrupole couplings", "method": {"name": "r²SCAN", "program": "dft", "known_error": "In our tests on 74 crystals, 83 quadrupole couplings of various elements lay typically 10% from the measured ones, and within 25% four times in five, though small ones can be far off."}, "notes": ["The gradients are for atoms at rest. Vzz is the tensor's principal value of largest size. A coupling is the size of eQVzz/h, for the isotope's tabulated quadrupole moment Q (Stone, IAEA, INDC(NDS)-0833, 2021)."], "caution": "Some of these results are doubtful; see the notes after them.", "values": {"sites": {"Ca": {"Vzz_1e21_V_per_m2": -1.25, "asymmetry": 0.0, "isotope": "43Ca", "quadrupole_coupling_size_MHz": 1.23, "highest_NQR_line_MHz": 0.264}, "Ru": {"Vzz_1e21_V_per_m2": -5.73, "asymmetry": 0.26, "isotope": "101Ru", "quadrupole_coupling_size_MHz": 63.7, "highest_NQR_line_MHz": 18.9}, "Ga": {"Vzz_1e21_V_per_m2": -4.0, "asymmetry": 0.0, "Vzz_axis": "along c (towards a neighbouring Ga)", "isotope": "69Ga", "quadrupole_coupling_size_MHz": 16.5, "highest_NQR_line_MHz": 8.27}, "C": {"Vzz_1e21_V_per_m2": 3.72, "asymmetry": 0.0}}}, "structure": {"cell": {"a": 4.069, "c": 5.605}, "sites": [["Ca", "1a", 0, 0, 0], ["Ru", "2e", 0, 0.5, 0.5], ["Ga", "2h", 0.5, 0.5, 0.2214], ["C", "1b", 0, 0, 0.5]], "relaxed_in": "r²SCAN", "starting_structure": "a calculated one from the Alexandria database"}, "ground_state": {"method": "r²SCAN", "program": "dft", "energy_above_hull_meV_per_atom": 0, "magnetic_order": "none"}, "notes_on_the_results": {"notes": ["By Löwdin's projections, Ga's p orbital along the axis of Vzz holds 0.78 electrons, and the two across it 0.74 each on average. These counts move charge from anions to cations, so they compare only between sites with like neighbours, and to about 0.03 electron. In our tests an imbalance of under 0.2 electron followed the gradient poorly.", "At Ca, Ru and C, a coarser mesh of k-points may change the gradient by up to a quarter, or by 0.04 × 10²¹ V/m² where it is small."]}, "run_times": {"this_property": ["r²SCAN single point with electric field gradients (6 atoms, 4,000 k-points): 12 s on 16 vCPUs (AMD EPYC).", "r²SCAN single point with electric field gradients (6 atoms, 1,936 k-points): 17 s on 4 vCPUs (AMD EPYC).", "r²SCAN single point (6 atoms, 864 k-points): 17 s on 4 vCPUs (AMD EPYC).", "Together these used 5.5 vCPU-minutes."]}}